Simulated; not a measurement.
{"formula": "LaGd2Mg3Pd2Au", "space_group": "Amm2", "property": "orbital make-up of the electronic states", "method": {"name": "r²SCAN, with Löwdin's projections of the states", "program": "our DFT code", "known_error": "In our tests on 61 crystals, our DFT code and VASP agreed within 0.05 eV on a centre and 1 point on a share nine times in ten, but another choice of orbitals often changes a share by 10 to 60% of itself, and typically moves a centre by 0.1 eV, or by 0.3 for an early metal's d and 0.7 for a metal's p."}, "notes": ["Our DFT code projects the states on free atoms' orbitals, made orthogonal by Löwdin's method, and our own script averages over energy, so counts and shares are approximate.", "A shell's centre is the mean energy of the middle 80% of its filled states, over all its element's atoms, and its marks are the means around their 10% and 90% points. Its count includes its share of the bonds, so a formally empty shell has one too.", "r²SCAN puts Gd's filled 4f states about 3 eV too high, and its empty ones too low.", "Energies are from the Fermi level, and states are counted down to −12 eV, or −17 for La 5d and Gd 5d. A shell may have gaps between its marks, so its centre is a mean and needn't be a level. Weight in a distant band can pull a mark far out, and the centre too.", "Densities of states are of both spins, and are converged to about 5%, except beside narrow peaks and in dips. Those at the Fermi level are averaged over about 0.1 eV, so beside a steep edge they take in its tail.", "The rest of the states lies in shells that aren't named, such as most elements' outer s, or in no orbital, as between the atoms. Most metals' empty p shells aren't projected on, so their neighbours' counts and shares take in part of that weight.", "The d shells of La and Gd are wide enough to take in part of the neighbours' states, so their weight in the filled states and at the Fermi level can be too high.", "The f shell of La is empty in the free atom, so its count is mixed in from other states, and its weight in the filled states and at the Fermi level depends much on the projection.", "These states are calculated without spin–orbit coupling, which would split Au 5d and Gd 4f.", "The remaining notes are on the crystal's structure and ground state.", "r²SCAN can choose the wrong magnetic order in a metal."], "values": {"filled_shells": {"La 5d": {"electrons_per_atom": 2.5, "centre_eV": -1.97, "lower_mark_eV": -4.3, "upper_mark_eV": -0.2}, "La 4f": {"electrons_per_atom": 0.2, "centre_eV": -1.73, "lower_mark_eV": -3.9, "upper_mark_eV": -0.1}, "Gd 5d": {"electrons_per_atom": 2.3, "centre_eV": -1.91, "lower_mark_eV": -4.3, "upper_mark_eV": -0.2}, "Gd 4f": {"electrons_per_atom": 7.0, "centre_eV": -5.69, "lower_mark_eV": -5.7, "upper_mark_eV": -5.6}, "Pd 4d": {"electrons_per_atom": 9.3, "centre_eV": -3.39, "lower_mark_eV": -3.8, "upper_mark_eV": -2.8}, "Au 5d": {"electrons_per_atom": 9.7, "centre_eV": -5.27, "lower_mark_eV": -5.6, "upper_mark_eV": -4.7}}, "states_at_the_fermi_level_per_eV_per_atom": 0.69, "mean_states_per_eV_per_atom_in_ranges_from_the_fermi_level": {"−1.5 to 0 eV": 0.47, "−0.3 to 0 eV": 0.69, "0 to 0.3 eV": 0.67, "0 to 1.5 eV": 1.28}, "shares_at_the_fermi_level_percent": {"Gd 5d": 37, "La 5d": 18, "Pd 4d": 4, "La 4f": 2, "Gd 4f": 2, "Au 5d": 1, "the rest": 36}, "states_at_the_fermi_level_per_eV_per_atom_of_its_element": {"La 5d": 1.15, "La 4f": 0.14, "Gd 5d": 1.14, "Gd 4f": 0.057, "Pd 4d": 0.11, "Au 5d": 0.059}}, "structure": {"cell": {"a": 4.106, "b": 13.125, "c": 7.677}, "sites": [["La", "2a", 0, 0, 0], ["Gd", "4d", 0, 0.2073, 0.3715], ["Mg", "2b", 0.5, 0, 0.3414], ["Mg", "4e", 0.5, 0.1244, 0.698], ["Pd", "4e", 0.5, 0.1684, 0.0802], ["Au", "2a", 0, 0, 0.5751]], "relaxed_in": "r²SCAN", "starting_structure": "a calculated one from the Open Quantum Materials Database"}, "ground_state": {"method": "r²SCAN", "program": "our DFT code", "energy_above_hull_meV_per_atom": 5, "magnetic_order": "antiferromagnetic"}, "notes_on_the_results": {"notes": ["Within 1.5 eV of the Fermi level the density of states, per eV and atom and averaged over about 0.1 eV, is highest (6.23) at the upper end of that range. Within 1.5 eV of the Fermi level it is lowest (0.24) at −1.05 eV."]}, "run_times": {"this_property": ["Our DFT code, r²SCAN single point with density of states (18 atoms, 6×6×6 k-mesh, 10×10×10 k-mesh for the density of states, spin-polarised): 2.3 min on 16 vCPUs (AMD EPYC)."]}}